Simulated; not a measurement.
{"material": "amorphous SiO₂/largely crystalline HfO₂ with an oxide layer of 75% Ta and 25% Pm", "family": "dipole layers between amorphous silica and largely crystalline hafnia", "design": {"dopant": "Pm", "codopant": "Ta", "share": 75}, "added_cations_1e14_per_cm2": {"Pm": 1.81, "Ta": 5.44}, "method": "Learned potentials made this structure. NEP89 quenched the two films, and PET-MAD relaxed them, and then, with every mass set to 25 u, melted the middle of the stack at 5000 K, held it at 3200 K for 4.5 ps, cooled it to 1400 K in 9 ps and then to 100 K, and relaxed it. r²SCAN in our DFT code at 500 eV (PAW, Γ point, dipole correction) then relaxed it for up to 12 steps, towards 0.12 eV/Å. Atoms tagged 0 stayed where the potentials put them, and those tagged 2 moved as one body. The undoped stacks' and crystalline oxides' values were calculated beforehand in our DFT code, with the same PAW files. A threshold shift is the vacuum step of a blank, which is the same stack with a layer of HfO₂, less this stack's. The learned potential is poor for open 4f shells, so it melted La in place of Pm, and only the DFT relaxation tells the two apart. There Pm is trivalent, with its 4f electrons held in the core, so their levels are left out of the gap.", "check_against_measurements": "This method missed its check: for six elements, differences between mean shifts were 0.32 V off, where 0.25 was allowed and predicting no change gives 0.44. That supports a large change's direction, and not its size. The other quantities are unchecked. No measured shift was compared for Pm.", "limits": "There is no silicon channel, gate metal or fixed charge, and the layer was put at the interface by hand. The potentials have no explicit long-range electrostatics. PET-MAD's energies favour large dipoles more than r²SCAN's do, so it probably exaggerates differences between layers. The slab's free faces can set its gap. The melt's height is fixed by an assumed volume for each oxide, which the added thickness mostly repeats.", "note": "This is one small glass. Its step scatters from glass to glass by 0.6 to 1.2 V, depending on the layer, so only the mean of many is a prediction. A state's shares are as our DFT code divides it among the atoms, and another division would give other shares.", "caution": "Some of these results are doubtful; see the notes after them.", "zero_of_the_shifts": "The blank only adds HfO₂ to HfO₂, which should shift nothing, yet its vacuum step lies 0.26 ± 0.05 V from that of the stack with no layer, for an unknown cause. So the zero of these shifts is unsure by about that much, and those from the blank were mostly more negative than the measured ones. This layer's mean shift is negative from the blank and positive from the stack with no layer, so the calculation doesn't show which way it moves a threshold.", "threshold_shift_of_all_cells_V": {"mean": -0.23, "standard_error": 0.068, "cells": 128, "mean_from_the_stack_with_no_layer": 0.035}, "r2SCAN": {"vacuum_step_hafnia_less_silica_eV": -0.552, "slab_gap_eV": 3.656, "highest_filled_state_shares": {"Si": 0.0, "O": 0.95, "Hf": 0.05, "Ta": 0.0, "Pm": 0.0}, "lowest_empty_state_shares": {"Si": 0.01, "O": 0.37, "Hf": 0.03, "Ta": 0.54, "Pm": 0.05}, "threshold_shift_V": -0.843, "largest_force_left_eV_per_angstrom": 0.234, "dopants": {"Pm": {"effective_coordination_number": 4.66, "oxygen_bond_angstrom": 2.285, "share_of_its_oxygens_on_Si": 0.22, "share_of_its_oxygens_on_Hf": 0.44}, "Ta": {"effective_coordination_number": 4.78, "oxygen_bond_angstrom": 1.919, "share_of_its_oxygens_on_Si": 0.32, "share_of_its_oxygens_on_Hf": 0.44}}, "Si_O_Si_bridges": 43, "oxygens_on_one_Si": 10, "O_O_bonds": 0}, "structure_from_the_learned_potentials": {"cell_angstrom": [10.5, 10.5, 30.0], "elements": "Si O O Si O O O O O O O O O O Si O O O O Si O Si O Si O O O Si O O Si O Si Si O O O O O Si O O Si Si Si Si Si O O O O O O Si Si O O O Si Si Si Si O O O O O O Si Si O O O O Hf O O Hf Hf O O Hf O O O O O Hf Hf O O Hf Hf O O Hf O O O O O Hf O O O Hf Hf Hf O O Hf O O O Hf O O O O O O O O Hf O Hf Hf Hf Hf O O O O O O O O Hf Hf Hf Hf O O O O Ta O O Ta Ta Pm O Ta Ta O O O O O O O Pm Ta O O O O O O O", "tags": "10011111001101001000000010101101100110010001010000011001001111001111100122122122222111111222112121112121222112121222112211221121211122121222111111111111111111111111111111", "positions_angstrom": [[5.652, 5.745, 10.016], [6.033, 1.217, 6.519], [3.886, 8.082, 8.835], [3.178, 5.447, 11.888], [0.67, 2.303, 11.706], [9.848, 7.354, 11.33], [9.98, 0.508, 10.181], [6.398, 4.471, 10.64], [4.447, 2.524, 8.246], [1.002, 2.716, 5.482], [2.917, 3.864, 11.852], [7.565, 2.89, 12.223], [8.086, 0.843, 8.205], [1.409, 7.829, 9.91], [3.244, 1.565, 8.776], [6.092, 9.52, 8.051], [0.251, 6.748, 16.822], [9.304, 9.105, 8.254], [6.905, 5.936, 6.248], [1.547, 9.244, 6.086], [5.449, 5.414, 8.498], [9.769, 4.477, 8.715], [0.288, 3.91, 7.615], [2.596, 6.413, 6.209], [6.366, 0.509, 12.892], [10.462, 9.365, 5.807], [7.891, 9.554, 10.292], [6.982, 0.121, 7.222], [2.81, 9.528, 14.575], [4.216, 5.942, 10.745], [2.14, 1.703, 6.097], [8.401, 5.341, 11.974], [9.762, 10.137, 16.176], [4.805, 9.402, 9.022], [7.857, 9.764, 6.153], [8.852, 3.658, 9.852], [1.723, 6.14, 11.786], [8.753, 5.523, 8.025], [1.642, 5.239, 5.611], [2.306, 2.392, 11.705], [5.622, 3.816, 6.347], [9.032, 7.354, 6.19], [8.516, 5.862, 6.461], [7.579, 1.547, 13.153], [4.952, 2.414, 6.695], [10.327, 0.869, 11.747], [9.152, 8.893, 6.619], [4.192, 6.049, 6.19], [2.104, 0.169, 5.545], [2.278, 7.878, 5.504], [9.487, 4.816, 5.6], [2.847, 1.811, 10.299], [0.86, 10.397, 12.525], [5.515, 5.344, 6.862], [2.284, 7.912, 8.586], [5.377, 9.246, 10.607], [2.138, 6.531, 7.764], [2.01, 1.713, 7.733], [8.865, 10.305, 9.249], [0.638, 6.625, 10.668], [8.7, 6.877, 12.367], [7.871, 4.049, 11.144], [3.814, 0.082, 8.613], [1.738, 9.137, 7.69], [0.232, 5.389, 9.716], [8.996, 0.908, 12.66], [6.609, 7.068, 9.987], [2.854, 1.544, 12.991], [6.84, 8.461, 10.764], [0.465, 4.179, 6.025], [3.65, 2.209, 5.748], [7.36, 7.91, 12.241], [7.313, 10.11, 24.451], [2.065, 3.099, 24.468], [7.499, 8.284, 20.38], [2.065, 10.104, 24.456], [4.508, 6.596, 24.518], [2.562, 8.214, 20.413], [5.937, 3.099, 22.977], [9.752, 3.103, 24.514], [7.312, 3.106, 24.445], [0.692, 10.104, 22.985], [9.754, 6.606, 24.508], [6.211, 3.081, 20.824], [8.227, 2.84, 17.346], [0.958, 6.604, 20.913], [3.892, 1.329, 18.787], [4.99, 3.056, 19.122], [7.476, 4.98, 20.388], [2.065, 6.606, 24.467], [4.508, 3.094, 24.512], [0.694, 3.105, 22.994], [10.126, 3.21, 18.95], [8.81, 5.06, 18.595], [10.077, 4.854, 22.699], [4.939, 10.148, 19.168], [2.101, 8.352, 22.505], [0.984, 10.252, 20.781], [9.411, 1.283, 19.136], [8.694, 3.262, 20.46], [7.349, 8.353, 22.5], [10.211, 6.6, 19.219], [10.076, 8.355, 22.693], [3.617, 8.741, 18.561], [2.104, 4.856, 22.512], [8.607, 8.354, 24.082], [3.357, 1.346, 24.09], [7.768, 1.405, 20.433], [0.853, 4.923, 19.048], [7.351, 4.862, 22.496], [2.406, 1.424, 20.397], [4.508, 10.096, 24.515], [8.776, 6.612, 20.636], [9.754, 10.104, 24.508], [8.604, 1.354, 24.079], [7.348, 1.355, 22.493], [6.486, 1.344, 18.826], [6.282, 6.659, 20.871], [10.076, 1.357, 22.695], [4.821, 1.347, 22.693], [3.52, 10.103, 20.662], [6.164, 10.032, 20.808], [4.826, 4.85, 22.702], [3.357, 8.346, 24.09], [8.965, 8.344, 18.76], [2.352, 4.818, 20.384], [8.604, 4.854, 24.082], [10.171, 9.94, 19.317], [5.938, 10.1, 22.982], [0.925, 3.031, 20.822], [2.997, 4.102, 15.634], [3.567, 3.13, 20.664], [2.101, 1.359, 22.505], [4.824, 8.348, 22.7], [5.921, 5.159, 15.555], [7.314, 6.605, 24.461], [5.656, 2.969, 16.937], [0.695, 6.605, 22.99], [5.943, 6.6, 22.987], [3.36, 4.847, 24.095], [7.27, 4.673, 17.063], [6.339, 8.4, 15.238], [8.666, 10.006, 20.7], [8.351, 0.118, 16.888], [3.272, 3.978, 18.309], [1.768, 0.481, 14.204], [5.873, 10.43, 16.68], [7.423, 1.817, 14.784], [9.265, 6.612, 15.724], [2.151, 2.932, 17.07], [2.179, 8.366, 16.908], [0.37, 10.007, 17.311], [6.923, 1.637, 16.666], [4.162, 5.432, 15.126], [1.418, 1.915, 18.623], [6.412, 8.669, 18.552], [3.918, 5.85, 13.276], [1.067, 8.22, 19.029], [8.775, 4.867, 15.64], [9.313, 6.957, 13.841], [7.686, 6.854, 16.85], [5.157, 9.43, 13.73], [7.205, 8.853, 16.813], [10.451, 0.358, 14.939], [6.19, 4.751, 18.794], [0.465, 3.506, 16.926], [9.047, 8.708, 15.773], [3.44, 6.464, 20.252], [3.693, 6.985, 15.902], [2.286, 1.495, 15.748]]}, "structure_after_r2SCAN": {"cell_angstrom": [10.5, 10.5, 30.0], "elements": "Si O O Si O O O O O O O O O O Si O O O O Si O Si O Si O O O Si O O Si O Si Si O O O O O Si O O Si Si Si Si Si O O O O O O Si Si O O O Si Si Si Si O O O O O O Si Si O O O O Hf O O Hf Hf O O Hf O O O O O Hf Hf O O Hf Hf O O Hf O O O O O Hf O O O Hf Hf Hf O O Hf O O O Hf O O O O O O O O Hf O Hf Hf Hf Hf O O O O O O O O Hf Hf Hf Hf O O O O Ta O O Ta Ta Pm O Ta Ta O O O O O O O Pm Ta O O O O O O O", "tags": "10011111001101001000000010101101100110010001010000011001001111001111100122122122222111111222112121112121222112121222112211221121211122121222111111111111111111111111111111", "positions_angstrom": [[5.629, 5.816, 10.006], [6.033, 1.217, 6.519], [3.886, 8.082, 8.835], [3.156, 5.503, 11.836], [0.657, 2.32, 11.689], [9.807, 7.37, 11.168], [10.034, 0.497, 10.121], [6.384, 4.57, 10.678], [4.447, 2.524, 8.246], [1.002, 2.716, 5.482], [2.863, 3.929, 11.752], [7.572, 2.882, 12.135], [8.086, 0.843, 8.205], [1.41, 7.835, 9.897], [3.244, 1.565, 8.776], [6.092, 9.52, 8.051], [0.524, 6.873, 16.629], [9.304, 9.105, 8.254], [6.905, 5.936, 6.248], [1.547, 9.244, 6.086], [5.449, 5.414, 8.498], [9.769, 4.477, 8.715], [0.288, 3.91, 7.615], [2.596, 6.413, 6.209], [6.343, 0.514, 12.775], [10.462, 9.365, 5.807], [7.885, 9.597, 10.305], [6.982, 0.121, 7.222], [2.818, 9.571, 14.587], [4.16, 5.995, 10.67], [2.14, 1.703, 6.097], [8.45, 5.343, 11.965], [9.902, 10.256, 16.012], [4.805, 9.402, 9.022], [7.857, 9.764, 6.153], [8.824, 3.673, 9.822], [1.695, 6.198, 11.797], [8.753, 5.523, 8.025], [1.642, 5.239, 5.611], [2.289, 2.448, 11.66], [5.622, 3.816, 6.347], [9.032, 7.354, 6.19], [8.516, 5.862, 6.461], [7.58, 1.513, 13.008], [4.952, 2.414, 6.695], [10.356, 0.862, 11.686], [9.152, 8.893, 6.619], [4.192, 6.049, 6.19], [2.104, 0.169, 5.545], [2.278, 7.878, 5.504], [9.487, 4.816, 5.6], [2.824, 1.818, 10.283], [0.914, 10.413, 12.466], [5.515, 5.344, 6.862], [2.284, 7.912, 8.586], [5.368, 9.307, 10.58], [2.138, 6.531, 7.764], [2.01, 1.713, 7.733], [8.864, 10.304, 9.247], [0.636, 6.627, 10.633], [8.725, 6.906, 12.268], [7.861, 4.09, 11.118], [3.814, 0.082, 8.613], [1.738, 9.137, 7.69], [0.264, 5.358, 9.709], [8.994, 0.857, 12.546], [6.56, 7.146, 9.973], [2.884, 1.631, 12.949], [6.807, 8.527, 10.798], [0.465, 4.179, 6.025], [3.65, 2.209, 5.748], [7.409, 7.91, 12.203], [7.568, 10.249, 24.251], [2.32, 3.238, 24.268], [7.724, 8.414, 20.194], [2.32, 10.243, 24.256], [4.763, 6.735, 24.317], [2.771, 8.369, 20.211], [6.192, 3.238, 22.777], [10.007, 3.242, 24.314], [7.567, 3.246, 24.244], [0.947, 10.244, 22.784], [10.009, 6.745, 24.308], [6.456, 3.194, 20.617], [8.442, 2.959, 17.125], [1.202, 6.755, 20.708], [4.131, 1.481, 18.592], [5.208, 3.21, 18.951], [7.726, 5.11, 20.19], [2.32, 6.745, 24.267], [4.764, 3.233, 24.312], [0.949, 3.244, 22.793], [10.381, 3.331, 18.804], [9.047, 5.172, 18.417], [10.333, 4.993, 22.499], [5.146, 10.276, 18.969], [2.356, 8.491, 22.305], [1.234, 10.374, 20.569], [9.623, 1.409, 18.923], [8.93, 3.378, 20.272], [7.604, 8.492, 22.3], [10.434, 6.724, 19.028], [10.331, 8.494, 22.493], [3.779, 8.926, 18.34], [2.359, 4.996, 22.312], [8.862, 8.493, 23.882], [3.612, 1.486, 23.89], [8.001, 1.517, 20.241], [1.079, 5.06, 18.869], [7.606, 5.001, 22.296], [2.658, 1.559, 20.223], [4.763, 10.236, 24.315], [9.018, 6.75, 20.443], [10.009, 10.243, 24.308], [8.859, 1.493, 23.879], [7.603, 1.494, 22.293], [6.72, 1.442, 18.616], [6.528, 6.789, 20.662], [10.332, 1.496, 22.495], [5.076, 1.486, 22.493], [3.777, 10.247, 20.481], [6.419, 10.184, 20.595], [5.081, 4.989, 22.502], [3.612, 8.485, 23.89], [9.152, 8.479, 18.539], [2.594, 4.978, 20.187], [8.859, 4.993, 23.882], [10.397, 10.075, 19.12], [6.194, 10.239, 22.782], [1.166, 3.168, 20.625], [3.289, 4.111, 15.5], [3.807, 3.277, 20.49], [2.356, 1.498, 22.305], [5.08, 8.487, 22.499], [6.14, 5.304, 15.392], [7.569, 6.744, 24.261], [5.837, 3.092, 16.764], [0.95, 6.744, 22.79], [6.198, 6.739, 22.787], [3.615, 4.986, 23.895], [7.496, 4.799, 16.86], [6.522, 8.474, 15.143], [8.925, 10.126, 20.51], [8.492, 0.183, 16.752], [3.475, 4.12, 18.163], [1.811, 0.547, 14.125], [5.973, 10.541, 16.498], [7.462, 1.801, 14.648], [9.522, 6.706, 15.542], [2.386, 3.012, 16.921], [2.309, 8.433, 16.761], [0.571, 10.098, 17.081], [7.111, 1.765, 16.565], [4.353, 5.53, 15.014], [1.643, 1.997, 18.469], [6.583, 8.76, 18.383], [3.956, 5.865, 13.193], [1.259, 8.355, 18.834], [9.031, 4.964, 15.481], [9.487, 7.027, 13.678], [7.95, 6.944, 16.69], [5.213, 10.031, 14.368], [7.437, 8.884, 16.687], [10.493, 0.635, 14.822], [6.433, 4.871, 18.598], [0.71, 3.597, 16.757], [9.264, 8.808, 15.588], [3.668, 6.63, 20.042], [3.799, 7.024, 15.86], [2.497, 1.533, 15.648]]}, "notes_on_the_results": {"known_limit": "Where our DFT code holds a lanthanide's 4f shell in the core, it uses pslibrary's PAW files with an added f projector. That projector was set by agreement with VASP, so a repeat in VASP isn't wholly independent. "}, "run_times": ["melt and quench of 2 cells with the learned potential PET-MAD, 64 runs (170 atoms): 2,063 to 6,745 s each on 4 vCPUs (AMD EPYC, Intel Xeon).", "r²SCAN relaxation in our DFT code, 128 runs (170 atoms): 132 to 729 s each on 16 vCPUs (AMD EPYC, Intel Xeon).", "HSE06 single point in our DFT code, 4 runs (170 atoms): 686 to 1,830 s each on 16 vCPUs (AMD EPYC, Intel Xeon)."]}